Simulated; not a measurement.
{"formula": "ScCo3P2", "space_group": "C2/m", "property": "magnetic moments under pressure", "method": {"name": "r²SCAN, from cells of slightly less and more volume with the shape and atoms relaxed, at 0 K", "program": "dft", "known_error": "In our tests of r²SCAN on three strongly magnetic metals, the net moment's fall with pressure was within 12% of the measured one in two of them, but three times too small in YFe₂, and in 29 crystals whose d ln m/d ln V was 1 or more, another meta-GGA found no magnetic order in half, and typically differed by a factor of two in the rest."}, "notes": ["The remaining notes are on the crystal's structure and ground state.", "r²SCAN puts the magnetic metals Cr, Fe and Co too low in energy beside many of their compounds, so one that has been made can seem unstable, most of all where that element is among its competing phases."], "caution": "The crystal's structure or ground state is in some doubt; see the notes after the results.", "values": {"log_moment_slope_with_log_volume": 12.0, "hydrostatic_bulk_modulus_GPa": 206}, "structure": {"cell": {"a": 14.491, "b": 3.542, "c": 8.845, "beta": 107.35}, "sites": [["Sc", "2a", 0, 0, 0], ["Sc", "4i", 0.1552, 0, 0.6948], ["Co", "2d", 0, 0.5, 0.5], ["Co", "4i", 0.0428, 0, 0.3311], ["Co", "4i", 0.2175, 0, 0.3928], ["Co", "4i", 0.3216, 0, 0.0362], ["Co", "4i", 0.3776, 0, 0.7934], ["P", "4i", 0.1979, 0, 0.1325], ["P", "4i", 0.3608, 0, 0.5437], ["P", "4i", 0.4616, 0, 0.2185]], "relaxed_in": "r²SCAN", "starting_structure": "a calculated one from the Alexandria database"}, "ground_state": {"method": "r²SCAN", "program": "dft", "energy_above_hull_meV_per_atom": 22, "magnetic_order": "ferrimagnetic", "kind_of_order_is_decided_in_this_method": false}, "notes_on_the_results": {"notes": ["With 2% less and more volume (steps of 0.02 in ln V), and the shape and atoms relaxed, in the same magnetic order, the pressure changes by +4.31 and −3.91 GPa, which is a bulk modulus of 206 GPa. Each 1% of volume changes a by 0.28%, b by 0.33% and c by 0.37%, and the angles too.", "The integral of the spin density's size, which is 0.07 μB per atom, changes by −18.94% when squeezed and by +28.89% when stretched, so d ln m/d ln V is 11.96. The net moment changes by −0.002 and −0.005 μB per formula unit.", "The remaining notes are on the crystal's structure and ground state.", "The magnetic order is undecided, since the lowest states are too close to rank with confidence. DFT often gives a metal weak moments that the real one lacks, so this one's may not be real."]}, "run_times": {"this_property": ["r²SCAN relaxation in a fixed cell, 7 runs (18 atoms, 480 k-points, spin-polarised): from 2.1 min (2 steps) to 4.2 min (4 steps) on 16 vCPUs (Intel Xeon), summing to 20 min."]}}